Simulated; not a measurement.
{"formula": "CaFeO3", "space_group": "Pnma", "property": "magnetocrystalline anisotropy and orbital moments", "method": {"name": "r²SCAN with spin–orbit coupling, by second variation with a local stand-in for r²SCAN's exchange–correlation kernel in the spins' response", "program": "dft", "known_error": "On 20 ferromagnetic metals in our tests, given their measured structures and orders, it had the measured easy direction for 15 and the anisotropy constant within a factor of two for 10, but another order can reverse its sign."}, "notes": ["The finest k-mesh has 1,960 points, with 123 empty bands and a smearing of 0.1 eV.", "An element's sites are numbered as they come in the structure.", "The remaining notes are on the crystal's structure and ground state.", "The measured crystal that matches it was made under high pressure, and may be only metastable at normal pressure.", "r²SCAN+U can choose the wrong magnetic order, or give one to a crystal that really has none."], "caution": "Some of these results are doubtful; see the notes after them.", "structure": {"cell": {"a": 5.364, "b": 7.522, "c": 5.313}, "sites": [["Ca", "4c", 0.0399, 0.25, 0.4923], ["Fe", "4a", 0, 0, 0], ["O", "4c", 0.4864, 0.25, 0.5695], ["O", "8d", 0.2127, 0.5364, 0.7127]], "relaxed_in": "r²SCAN+U (U = 2.5 eV on Fe)", "starting_structure": "a measured one from the Crystallography Open Database"}, "values": {"anisotropy_constant_MJ_per_m3": null}, "ground_state": {"method": "r²SCAN+U", "program": "dft", "energy_above_hull_meV_per_atom": 0, "magnetic_order": "ferromagnetic"}, "notes_on_the_results": {"notes": ["None of the figures below is given as a value, since it is an oxide or a halide that comes out as a metal, which is often false and then spoils the anisotropy.", "Spin–orbit coupling is added to the collinear state by second variation. In r²SCAN the spin moments within atomic spheres are Fe 3.21, O1 0.14, O2 0.14 μB. This calculation leaves out the U, so its moments and gap differ from the ground state's. The net spin moment gives μ₀M = 0.86 T.", "The easiest direction comes out as c. Spins along a cost 0.0092 meV per magnetic atom more, and along b, the hardest, 0.0358. The barrier between the first two is K = 0.0275 MJ/m³, to within about 0.0114 from the k-points and their smearing.", "Orbital moments within atomic spheres, in second variation, with the spins along c and then along a, and positive where parallel to the atom's spin: Fe 0.010 and 0.010; O1 0.003 and 0.003 μB.", "The remaining notes are on the crystal's structure and ground state.", "The crystal comes out as a metal with its U, which suits insulators: a U favours moments, and an order of charges or orbitals that would open a gap can be missed."]}, "run_times": {"this_property": ["r²SCAN single point with force-theorem magnetic anisotropy, 2 runs (20 atoms, 245 k-points, spin-polarised): 36 s and 2.8 min (1,960-point k-mesh for the non-self-consistent bands) on 16 vCPUs (AMD EPYC).", "pymatgen, Ewald sums of magnetic dipoles: 1 s on 4 vCPUs (Intel Xeon).", "Together these used 54 vCPU-minutes."]}}